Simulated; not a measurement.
{"formula": "Sr2MgAg16", "space_group": "R3m", "property": "relaxed structure and formation energy", "method": {"name": "r²SCAN", "program": "dft", "known_error": "On alloys and other crystals with few anions or none in our tests, it missed measured formation enthalpies by 0.05 eV per atom and volumes by 1.5% on average. Its competing phases and elements may have used any of our builds. Put on one zero, their energies agreed within 0.13 meV per atom in nine of ten, but about one magnetic run in fifty ended in another state."}, "notes": ["A learned potential took the relaxation's first steps, and DFT finished it. No distortion of lower symmetry was looked for, except any that an order of spins or orbitals brings, so the crystal may be unstable against one.", "The hull is built from a list of measured and predicted phases of these elements, in the same method. Most of those were relaxed by a learned potential and then loosely by DFT, which in a few left the potential's cell as it was.", "In our tests the cohesive energies of 22 transition metals missed by 0.4 eV per atom on average, and a compound carries its elements' errors in proportion.", "The states at the Fermi level are averaged over about 0.1 eV.", "A label such as Sr1 counts that element's sites, in the structure's order.", "The formation energy is relative to fcc Sr (ferromagnetic in r²SCAN, unlike the real metal; the moments lower that metal by about 8 meV per Sr atom), hcp Mg and fcc Ag.", "Our list of phases has no other structure of this formula, so none was compared."], "structure": {"cell": {"a": 9.653, "c": 14.216}, "sites": [["Sr", "3a", 0, 0, 0], ["Sr", "3a", 0, 0, 0.3123], ["Mg", "3a", 0, 0, 0.5678], ["Ag", "3a", 0, 0, 0.7599], ["Ag", "9b", 0.1655, 0.8345, 0.4932], ["Ag", "9b", 0.1667, 0.8333, 0.1461], ["Ag", "9b", 0.1664, 0.8336, 0.8399], ["Ag", "18c", 0.0353, 0.3687, 0.3269]], "relaxed_in": "r²SCAN", "before_relaxation": {"source": "a calculated one from the Alexandria database", "space_group": "R3m", "cell": {"a": 9.734, "c": 14.435}, "sites": [["Sr", "3a", 0, 0, 0], ["Sr", "3a", 0, 0, 0.3137], ["Mg", "3a", 0, 0, 0.569], ["Ag", "3a", 0, 0, 0.7592], ["Ag", "9b", 0.1654, 0.8346, 0.4945], ["Ag", "9b", 0.1668, 0.8332, 0.1479], ["Ag", "9b", 0.1665, 0.8335, 0.8406], ["Ag", "18c", 0.0344, 0.3677, 0.328]]}}, "values": {"formation_energy_eV_per_atom": -0.126, "energy_above_hull_meV_per_atom": 16, "cohesive_energy_eV_per_atom": 2.82, "band_gap_eV": 0.0, "states_at_fermi_level_per_eV_per_atom": 0.33, "unenhanced_sommerfeld_coefficient_mJ_per_K2_per_mol_of_atoms": 0.78, "density_g_per_cm3": 8.36, "volume_Å3_per_atom": 20.13, "magnetic_order": "none", "dimensions_of_bonding": 3, "is_polar": true, "nearest_neighbours_Å": {"Mg–Ag": 2.73, "Ag–Ag": 2.78, "Sr–Ag": 3.4}, "neighbours": {"Sr1": "19 Ag at 3.40 to 3.74 Å", "Sr2": "18 Ag at 3.41 to 3.78 Å and 1 Mg at 3.63 Å", "Mg": "13 Ag at 2.73 to 3.16 Å and 1 Sr at 3.63 Å", "Ag1": "1 Mg at 2.73 Å, 12 Ag (3 at 2.96, 3 at 3.01 and 6 at 3.21 Å) and 1 Sr at 3.41 Å", "Ag2": "9 Ag at 2.78 to 2.96 Å, 1 Mg at 2.96 Å and 2 Sr at 3.74 and 3.78 Å [icosahedron]", "Ag3": "8 Ag at 2.78 to 2.96 Å, 1 Mg at 3.06 Å and 3 Sr (1 at 3.48, 1 at 3.65 and 1 at 3.66 Å) [distorted icosahedron]", "Ag4": "9 Ag at 2.80 to 3.01 Å and 3 Sr (1 at 3.42, 1 at 3.59 and 1 at 3.72 Å) [distorted icosahedron]", "Ag5": "9 Ag at 2.79 to 3.21 Å, 1 Mg at 3.16 Å and 2 Sr at 3.40 and 3.41 Å"}, "lowest_mixture_of_other_formulas": [{"formula": "SrAg5", "space_group": "P6/mmm", "share_of_atoms": 0.632, "formation_energy_eV_per_atom": -0.181, "structure_is_from": "the Materials Project"}, {"formula": "Mg3Ag13", "space_group": "P4mm", "share_of_atoms": 0.281, "formation_energy_eV_per_atom": -0.098, "structure_is_by_analogy": true}, {"formula": "Ag", "share_of_atoms": 0.088}], "energy_above_that_mixture_meV_per_atom": 16}, "notes_on_the_results": {"notes": ["The relaxed crystal is itself among the listed phases, one from Alexandria.", "No lower state came from starting with parallel spins."]}, "run_times": {"relaxation_and_ground_state": ["The learned potential PET-MAD, first guess at the structure, which DFT may not use (19 atoms): 15 s on 4 vCPUs (AMD EPYC).", "r²SCAN single point, 2 runs (19 atoms): 31 s (108 k-points, light settings) and 54 s (32 k-points, spin-polarised) on 4 vCPUs (Intel Xeon).", "r²SCAN single point, 3 runs (19 atoms): from 23 s (108 k-points, spin-polarised, light settings) to 42 s (256 k-points) on 16 vCPUs (Intel Xeon), summing to 92 s.", "r²SCAN relaxation (19 atoms, 108 k-points, 4 steps): 17 s on 16 vCPUs (Intel Xeon).", "r²SCAN single point with band energies (19 atoms, 112 k-points, bands at 101 k-points): 75 s on 16 vCPUs (Intel Xeon).", "Together these used 56 vCPU-minutes."]}}